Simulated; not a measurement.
{"formula": "BaYCuSe3", "space_group": "Cmcm", "property": "point defect", "of": {"defect": "Cu vacancy"}, "method": {"name": "DD-RSH-CAM supercell at one k-point, with the atoms held where r²SCAN+rVV10 left them after a search in PBEsol, and corrected for its size", "program": "VASP 6.6.1, with our DFT code for the band gap and the permittivities, and pydefect 0.10.1 for the correction"}, "notes": ["Charges from +1 to −1 were calculated, in a supercell of 60 atoms whose images lie 10.6 Å apart. There, at one mean-value k-point, away from Γ, VASP relaxed seven defect structures with PBEsol, and then, with r²SCAN+rVV10, the best at each charge that the defect held. A relaxation stops, often at its first step in the second functional, once it is predicted to gain under 4 meV more in the first or 8 meV in the second, and that gain is counted. One that runs out of steps may have up to 50 meV left. The size correction (after Kumagai and Oba) uses a static permittivity of 12.4 to 15.9 by axis.", "The remaining notes are on the crystal's structure and ground state.", "r²SCAN+rVV10 puts Cu's and Ag's filled d levels too high, so such a compound's gap is typically 0.6 to 1.1 eV too narrow, and can close."], "caution": "Some of these results are doubtful; see the notes after them.", "structure": {"cell": {"a": 4.148, "b": 13.908, "c": 10.591}, "sites": [["Ba", "4c", 0, 0.2538, 0.25], ["Y", "4a", 0, 0, 0], ["Cu", "4c", 0, 0.533, 0.25], ["Se", "4c", 0, 0.9321, 0.25], ["Se", "8f", 0, 0.3648, 0.5616]], "relaxed_in": "r²SCAN+rVV10", "starting_structure": "a calculated one from the Materials Project"}, "values": {"host_band_gap_eV": 2.17, "stable_charges": [1, -1], "further_charges_may_be_stable": true, "transition_levels": [{"charges": "+1/-1", "above_valence_band_eV": 0.2, "below_conduction_band_eV": 1.96}]}, "ground_state": {"method": "r²SCAN+rVV10", "program": "our DFT code", "energy_above_hull_meV_per_atom": 0, "magnetic_order": "none"}, "notes_on_the_results": {"notes": ["VASP then ran DD-RSH-CAM on three of the defect's structures and on the perfect cell, with the atoms held. Those are the states that were stable in r²SCAN or might become so, and the hybrid hasn't tested any other charge. The valence-band top is the perfect cell's highest level, moved by r²SCAN's step from its k-point to the true top, and the gap of 2.2 eV is DD-RSH-CAM's by our DFT code. DD-RSH-CAM's share of exact exchange falls from 100% at short range to 15% at long range, which is the inverse of the crystal's electronic permittivity, and is half way between at 0.4 Å. In our tests DD-RSH-CAM gives Cu₂O its measured gap, but makes those of CuCl, CuBr and CuI 0.5 to 0.8 eV too wide.", "As the Fermi level rises through the gap, the defect's charge goes from +1 to −1. (+1/−1) lies 0.20 eV above the valence-band top and 1.96 eV below the conduction-band bottom. It takes more than one electron at once (negative U), and there the charge 0 lies 0.16 eV higher by a hydrogen-like estimate.", "Counting from the valence-band top, the study from r²SCAN+rVV10's energies, in HSE06's gap of 1.8 eV, has (0/−1) shallow, about 0.04 eV from the valence-band top by a hydrogen-like model.", "At a charge of −1, its 4 nearest Se (at first 2.45 to 2.50 Å away) move about 0.1 Å outwards. At a charge of +1, its 4 nearest Se (at first 2.45 to 2.50 Å away) move by up to 0.2 Å outwards and 0.8 Å inwards, and two Se have formed a bond of 2.47 Å.", "In DD-RSH-CAM some of the charge is in a band at a charge of 0, so that state is left out.", "At a charge of +1, DD-RSH-CAM leaves a force of 0.8 eV/Å, net of any in the perfect cell, on an atom, so that state might gain up to some tenths of an eV by relaxing.", "A charge of 0 came out stable in r²SCAN, and here its energy is only an estimate, so the level that skips it may be false."], "on_the_method": {"known_error": "This sort of defect wasn't checked systematically, but donors' levels deeper than 0.1 eV were 0.4 eV from measured ones on average, and anion vacancies' 0.2 eV."}}, "run_times": {"this_property": ["Our DFT code, r²SCAN DFPT permittivity and Born charges with their ground state (12 atoms, 96 k-points, further k-points of its own for the field's response): 43 s on 16 vCPUs (AMD EPYC).", "Our DFT code, RPA@r²SCAN dielectric matrix at one q-point with its ground state (12 atoms, 3 k-points, 1,274 empty bands, 150 eV screening cutoff): 39 s on 16 vCPUs (AMD EPYC).", "Our DFT code, DD-RSH-CAM single point (12 atoms, 81 k-points): 3.8 min on 16 vCPUs (AMD EPYC).", "Our DFT code, DD-RSH-CAM's screened stand-in single point with band energies (12 atoms, 81 k-points, bands at 2 k-points): 3.6 min on 16 vCPUs (AMD EPYC).", "Our DFT code, r²SCAN single point, 2 runs (12 atoms): 16 s (144 k-points) and 19 s (48 k-points) on 4 vCPUs (AMD EPYC).", "Our DFT code, r²SCAN single point with band energies, 2 runs (12 atoms, 48 k-points): 17 s (bands at 8 k-points) and 29 s (bands at 52 k-points) on 4 vCPUs (AMD EPYC).", "Our DFT code, HSE06 single point with band energies (12 atoms, 81 k-points, bands at 2 k-points): 4.0 min on 16 vCPUs (AMD EPYC).", "Our DFT code, r²SCAN single point with band energies (12 atoms, 96 k-points, bands at 4 k-points): 18 s on 4 vCPUs (AMD EPYC).", "Our DFT code, r²SCAN DFPT Γ-point phonons, permittivity and Born charges with their ground state (12 atoms, 96 k-points, further k-points of its own for the field's response): 79 s on 16 vCPUs (AMD EPYC).", "pydefect, finite-size charge corrections, 9 runs: 2 to 4 s each on 4 vCPUs (AMD EPYC), summing to 25 s.", "Its runs, timed or not, include those on the perfect crystal, and the semilocal search for the defect's structures."]}}